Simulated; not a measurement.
{"formula": "Na3AgBr4", "space_group": "Pm-3m", "property": "Bader charges", "method": {"name": "r²SCAN+rVV10, with Bader's analysis of the density", "program": "our DFT code", "known_error": "In our tests on over 100 crystals, our DFT code's and VASP's mean charges of an element differed by 0.01 e in the median, and by about 0.3 e at most, in perchlorates, where our DFT code's match a calculation with all the electrons."}, "notes": ["Sites are numbered by element in the order of the structure's list, and are given only where an element's atoms differ by 0.05 e or more.", "A Bader charge is not an oxidation state: in a salt it's usually smaller, and in an alloy it also counts how the atoms share the space.", "Our own script averages the atoms' charges, and gives any maximum of the density on a bond between two like atoms of a non-metal or metalloid to those atoms.", "The remaining notes are on the crystal's structure and ground state.", "r²SCAN+rVV10 puts Cu's and Ag's filled d levels too high, so such a compound's gap is typically 1 to 2 eV too narrow, and can close."], "values": {"mean_charges_e": {"Na": 0.87, "Ag": 0.52, "Br": -0.78}, "charges_of_unlike_sites_e": {"Br1": -0.87, "Br2": -0.76}, "mean_basin_volumes_Å3": {"Na": 9.3, "Ag": 20.9, "Br": 37.7}}, "structure": {"cell": {"a": 5.842}, "sites": [["Na", "3c", 0, 0.5, 0.5], ["Ag", "1a", 0, 0, 0], ["Br", "1b", 0.5, 0.5, 0.5], ["Br", "3d", 0.5, 0, 0]], "relaxed_in": "r²SCAN+rVV10", "starting_structure": "a calculated one from the Alexandria database"}, "ground_state": {"method": "r²SCAN+rVV10", "program": "our DFT code", "energy_above_hull_meV_per_atom": 6, "magnetic_order": "none"}, "run_times": {"this_property": ["Our DFT code, r²SCAN+rVV10 single point with Bader charges (8 atoms, 256 k-points): 12 s on 4 vCPUs (Intel Xeon)."]}}